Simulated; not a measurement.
{"formula": "MgZnSeS", "space_group": "R3m", "property": "surface energy and band edges", "of": {"face": "(0 1 -1 5)", "terminations": ["Se, with Zn at 0.31 Å beneath it as cut", "Mg, with S at 0.35 Å beneath it as cut"]}, "method": {"name": "r²SCAN on a slab", "program": "dft"}, "notes": ["The cut breaks 2.9 Mg–S (2.44 Å), 2.9 Zn–S (2.34 Å) and 2.9 Zn–Se (2.46 Å) bonds per nm², for the two new faces together.", "The slab's two sides differ, so its energy and stress are their means, and any pair of numbers is in the order of the terminations.", "The slab is bare and stoichiometric. A learned potential (PET-OMat) chose its cut.", "The remaining notes are on the crystal's structure and ground state.", "The gap in r²SCAN is typically 20 to 30% too narrow, by our tests."], "caution": "Some of these results are doubtful; see the notes after them.", "structure": {"cell": {"a": 4.011, "c": 19.619}, "sites": [["Mg", "3a", 0, 0, 0], ["Zn", "3a", 0, 0, 0.4923], ["Se", "3a", 0, 0, 0.8683], ["S", "3a", 0, 0, 0.3731]], "relaxed_in": "r²SCAN", "starting_structure": "a calculated one from the Alexandria database", "slab": {"atoms": 32, "thickness_A": 20.8, "surface_cell": {"a": 4.01, "b": 8.96, "gamma": 77.1}}}, "values": {"mean_surface_energy_J_per_m2": null, "ionisation_energy_eV": null, "electron_affinity_eV": null}, "ground_state": {"method": "r²SCAN", "program": "dft", "energy_above_hull_meV_per_atom": 26, "magnetic_order": "none"}, "notes_on_the_results": {"notes": ["As cut, the slab has an electric field inside, from a polar cut or from charge that passes between its sides, and it wasn't relaxed. Another termination of this face needn't have one. Such a field tilts a slab's levels, and makes its energy depend on its thickness. So its figures are unreliable, and none is given as a value."], "on_the_method": {"known_error": "None applies, since it gives no value."}}, "run_times": {"this_property": ["The learned potential PET-OMat, first guess at the structure, which DFT may not use (4 atoms): 9 s on 4 vCPUs (AMD EPYC).", "The learned potential PET-OMat, screening and relaxations of candidate slabs, 4 runs (at most 128 atoms): from 34 s (1 face) to 3.5 min (12 faces) on 16 vCPUs (AMD EPYC), summing to 5.8 min.", "r²SCAN relaxation in a fixed cell, 4 runs (cell with vacuum): from 23 s (24 atoms, 8 k-points, 5 steps) to 31 s (32 atoms, 8 k-points, 6 steps) on 16 vCPUs (AMD EPYC), summing to 1.8 min.", "r²SCAN single point, 9 runs: from 6 s (4 atoms, 108 k-points) to 1.9 min (4 atoms, 2,450 k-points) on 4 vCPUs (AMD EPYC), summing to 4.6 min.", "r²SCAN single point, 8 runs (cell with vacuum): from 20 s (40 atoms, 9 k-points) to 4.5 min (32 atoms, 98 k-points) on 16 vCPUs, summing to 11 min.", "r²SCAN single point with band energies, 2 runs (cell with vacuum): 53 s (40 atoms, 9 k-points, bands at 20 k-points) and 59 s (32 atoms, 15 k-points, bands at 26 k-points) on 16 vCPUs (AMD EPYC).", "r²SCAN single point with band energies (4 atoms, 108 k-points, bands at 1 k-point): 5 s on 4 vCPUs (AMD EPYC).", "HSE06 single point (4 atoms, 108 k-points): 10 s on 16 vCPUs (AMD EPYC).", "HSE06 single point, 2 runs (cell with vacuum): 3.8 min (24 atoms, 6 k-points) and 5.5 min (28 atoms, 4 k-points) on 16 vCPUs (AMD EPYC).", "Together these used 8.4 vCPU-hours.", "These runs were for 5 cuts of its faces together."]}}